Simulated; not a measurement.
{"formula": "NbCr", "space_group": "Pm-3m", "property": "magnetic ground state among collinear orders", "method": {"name": "r²SCAN", "program": "dft", "known_error": "On metals of V to Ni other than oxides and halides in our tests, it told rightly whether a magnet has a net moment or is an antiferromagnet in 82 of 96, made strong magnets' net moments 14% too large on average, and gave moments to 13 of 22 that have no magnetic order. Its competing phases and elements may have used any of our builds. Put on one zero, their energies agreed within 0.13 meV per atom in nine of ten, but about one magnetic run in fifty ended in another state."}, "notes": ["The moments are spins alone, and a site's is that within a sphere whose radius is about 0.4 of its atom's shortest bond.", "Moments that are too large can reverse the polarisation's sign, as they do in iron.", "r²SCAN puts the magnetic metals Cr, Fe and Co too low in energy beside many of their compounds, so one that has been made can seem unstable, most of all where that element is among its competing phases.", "In our tests r²SCAN made most magnetic metals' net moments too large, a few by over half. A weak moment can be several times too large, and even a large one may not be real."], "caution": "Some of these results are doubtful; see the notes after them.", "values": {"magnetic_order": "ferromagnetic", "kind_of_order_is_decided_in_this_method": true, "net_moment_μB_per_formula_unit": 0.76, "magnetisation_T": 0.3, "site_moments_μB": {"Nb": -0.39, "Cr": 1.23}, "spin_polarisation_at_fermi_level_percent": -70, "list_of_orders": [{"order": "parallel spins", "energy_meV_per_magnetic_atom": 0}, {"order": "spins opposed in all of the Cr–Nb pairs at 2.69 Å and 1/6 of the Cr–Cr pairs at 3.11 Å (0.4 μB on only half of the Nb)", "energy_meV_per_magnetic_atom": 4.5}, {"order": "spins opposed in 1/3 of the Cr–Cr pairs at 3.11 Å (no moment on Nb and 0.7 μB on Cr)", "energy_meV_per_magnetic_atom": 21}]}, "structure": {"cell": {"a": 3.106}, "sites": [["Nb", "1a", 0, 0, 0], ["Cr", "1b", 0.5, 0.5, 0.5]], "relaxed_in": "r²SCAN", "starting_structure": "a calculated one from the Alexandria database"}, "ground_state": {"method": "r²SCAN", "program": "dft", "energy_above_hull_meV_per_atom": 169}, "notes_on_the_results": {"notes": ["By their coarse meshes of k-points, the list's energies can be several meV off.", "The polarisation is averaged over about 0.1 eV, and is negative since it favours the minority spin.", "The opposed moments on Nb are too small to count in the order's name, and over 0.5 μB they would make it ferrimagnetic.", "This is the lowest state found from 12 collinear starts. The list's distances and energies, per Cr, are from rougher runs with fewer k-points, on the structure relaxed from parallel spins. With the two compared states relaxed and with the full k-points, the best other state of short period (spins opposed in 1/3 of the Cr–Cr pairs at 3.11 Å) lies 23 meV per Cr higher. An order that turns over less often, as with two layers up and two down, or unevenly, as with one spin in four, lies closer to parallel spins, at +8.2 meV per Cr with the full k-points, but isn't counted as the best other state. The list leaves out further states, from +32 up."]}}